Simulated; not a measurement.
{"formula": "In3AsTeSe2", "space_group": "Cm", "property": "electronic permittivity and Born charges", "method": {"name": "HSE06 perturbation theory, with the ions held, on the structure from r²SCAN+rVV10", "program": "dft", "known_error": "In our tests of HSE06 on 19 crystals without moments, the electronic permittivity was typically 2% from the measured one, and at worst 35% too low."}, "notes": ["The structure's stability wasn't tested in HSE06.", "The values leave out spin–orbit coupling.", "The remaining notes are on the crystal's structure and ground state.", "Without spin–orbit coupling, a narrow gap in r²SCAN+rVV10 of a compound of Sb, Te, Hg or Tl can be too wide as well as too narrow."], "caution": "Some of these results are doubtful; see the notes after them.", "values": {"electronic_permittivity": null, "refractive_index": null, "principal_refractive_indices": null, "birefringence": null, "reflectance_below_the_gap": null, "electronic_polarisability_Å3_per_formula_unit": null, "electronic_permittivity_tensor": null, "born_charges_e": null}, "structure": {"cell": {"a": 13.888, "b": 4.24, "c": 7.481, "beta": 99.71}, "sites": [["In", "2a", 0, 0, 0], ["In", "2a", 0.2327, 0, 0.7731], ["In", "2a", 0.4925, 0, 0.5147], ["As", "2a", 0.4253, 0, 0.8196], ["Te", "2a", 0.9032, 0, 0.3054], ["Se", "2a", 0.1843, 0, 0.0843], ["Se", "2a", 0.683, 0, 0.5559]], "relaxed_in": "r²SCAN+rVV10", "starting_structure": "a calculated one, made by putting other elements into a structure from the Materials Project or the Crystallography Open Database and relaxing it with the learned potential PET-OMat"}, "ground_state": {"method": "r²SCAN+rVV10", "program": "dft", "energy_above_hull_meV_per_atom": 22, "magnetic_order": "none"}, "notes_on_the_results": {"notes": ["Those differ slightly, which adds to the error of any difference between the runs, and can by itself fail a check.", "The numbers that follow are only as calculated, and are too unsure to count as results. The response to a field didn't converge with the k-points of our usual mesh, and no finer one was run.", "Electronic permittivity ε∞, with the ions held: 7.64 along b, and from 7.34 to 7.49 in the plane of a and c, with a mean of 7.49. Well below the gap and above the vibrations, the mean gives a refractive index of 2.737, and the birefringence is 0.055.", "Born charges in e, as means over directions, with their range over an element's sites: In +2.66 to +2.74, As −2.22, Te −1.84, Se −2.20 to −1.82.", "Where the gap without exact exchange is narrow or closed, as it is here, HSE06's electronic permittivity can be far off."]}, "run_times": {"this_property": ["HSE06 single point (7 atoms, 36 k-points): 28 s on 16 vCPUs (Intel Xeon).", "HSE06 DFPT permittivity and Born charges with their ground state (7 atoms, 36 k-points): 8.7 min on 16 vCPUs (AMD EPYC).", "r²SCAN DFPT permittivity and Born charges with their ground state (7 atoms, 36 k-points): 39 s on 16 vCPUs (AMD EPYC).", "r²SCAN DFPT permittivity and Born charges with their ground state (7 atoms, 200 k-points, further k-points of its own for the field's response): 4.3 min on 16 vCPUs (Intel Xeon).", "Together these used 3.7 vCPU-hours."]}}